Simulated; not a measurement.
{"formula": "Sc2CoCuIn4", "space_group": "Amm2", "property": "orbital make-up of the electronic states", "method": {"name": "r²SCAN, with Löwdin's projections of the states", "program": "our DFT code", "known_error": "In our tests on 61 crystals, our DFT code and VASP agreed within 0.05 eV on a centre and 1 point on a share nine times in ten, but another choice of orbitals often changes a share by 10 to 60% of itself, and typically moves a centre by 0.1 eV, or by 0.3 for an early metal's d and 0.7 for a metal's p."}, "notes": ["Our DFT code projects the states on free atoms' orbitals, made orthogonal by Löwdin's method, and our own script averages over energy, so counts and shares are approximate.", "A shell's centre is the mean energy of the middle 80% of its filled states, over all its element's atoms, and its marks are the means around their 10% and 90% points. Its count includes its share of the bonds, so a formally empty shell has one too.", "Energies are from the Fermi level, and states are counted down to −12 eV, or −17 for Sc 3d, In 5s and In 5p. A shell may have gaps between its marks, so its centre is a mean and needn't be a level. Weight in a distant band can pull a mark far out, and the centre too.", "Densities of states are of both spins, and are converged to about 5%, except beside narrow peaks and in dips. Those at the Fermi level are averaged over about 0.1 eV, so beside a steep edge they take in its tail.", "The rest of the states lies in shells that aren't named, such as most elements' outer s, or in no orbital, as between the atoms. Most metals' empty p shells aren't projected on, so their neighbours' counts and shares take in part of that weight.", "The d shell of Sc is wide enough to take in part of the neighbours' states, so its weight in the filled states and at the Fermi level can be too high.", "These states are calculated without spin–orbit coupling, which would split In 5p.", "The remaining notes are on the crystal's structure and ground state.", "r²SCAN puts the magnetic metals Cr, Fe and Co too low in energy beside many of their compounds, so one that has been made can seem unstable, most of all where that element is among its competing phases."], "caution": "The crystal's structure or ground state is in some doubt; see the notes after the results.", "structure": {"cell": {"a": 7.207, "b": 4.215, "c": 10.156}, "sites": [["Sc", "2a", 0, 0, 0], ["Sc", "2b", 0.5, 0, 0.1378], ["Co", "2a", 0, 0, 0.2747], ["Cu", "2b", 0.5, 0, 0.8556], ["In", "4c", 0.2007, 0, 0.7058], ["In", "4c", 0.2945, 0, 0.4263]], "relaxed_in": "r²SCAN", "starting_structure": "a calculated one from the Open Quantum Materials Database"}, "values": {"filled_shells": {"Sc 3d": {"electrons_per_atom": 1.8, "centre_eV": -1.64, "lower_mark_eV": -5.2, "upper_mark_eV": -0.2}, "Co 3d": {"electrons_per_atom": 8.0, "centre_eV": -1.36, "lower_mark_eV": -2.5, "upper_mark_eV": -0.4}, "Cu 3d": {"electrons_per_atom": 9.7, "centre_eV": -3.56, "lower_mark_eV": -4.1, "upper_mark_eV": -2.8}, "In 5s": {"electrons_per_atom": 1.1, "centre_eV": -6.11, "lower_mark_eV": -8.8, "upper_mark_eV": -2.0}, "In 5p": {"electrons_per_atom": 2.5, "centre_eV": -3.11, "lower_mark_eV": -7.1, "upper_mark_eV": -0.7}}, "states_at_the_fermi_level_per_eV_per_atom": 0.45, "mean_states_per_eV_per_atom_in_ranges_from_the_fermi_level": {"−1.5 to 0 eV": 0.83, "−0.3 to 0 eV": 0.55, "0 to 0.3 eV": 0.4, "0 to 1.5 eV": 0.66}, "shares_at_the_fermi_level_percent": {"Sc 3d": 38, "Co 3d": 27, "In 5p": 24, "In 5s": 3, "Cu 3d": 2, "the rest": 6}, "states_at_the_fermi_level_per_eV_per_atom_of_its_element": {"Sc 3d": 0.69, "Co 3d": 1.0, "Cu 3d": 0.064, "In 5s": 0.024, "In 5p": 0.22}}, "ground_state": {"method": "r²SCAN", "program": "our DFT code", "energy_above_hull_meV_per_atom": 72, "magnetic_order": "antiferromagnetic"}, "notes_on_the_results": {"notes": ["Within 1.5 eV of the Fermi level the density of states, per eV and atom and averaged over about 0.1 eV, is highest (1.10) at +1.30 eV. Within 1.5 eV of the Fermi level it is lowest (0.40) at +0.15 eV.", "The remaining notes are on the crystal's structure and ground state.", "Only some starts reach its moments, and DFT often gives such a metal moments that the real one lacks, so this one's may not be real."]}, "run_times": {"this_property": ["Our DFT code, r²SCAN single point with density of states (16 atoms, 175 k-points, 1,053-point k-mesh for the density of states, spin-polarised): 7.7 min on 16 vCPUs (AMD EPYC)."]}}